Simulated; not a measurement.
{"formula": "Mn2Al3Si3O11(OH)3", "space_group": "P2_1/m", "property": "relaxed structure and ground state", "method": {"name": "PBEsol", "program": "dft", "in_general": "The crystal is relaxed with density functional theory in a plane-wave PAW code, using PBEsol, a GGA functional, with spin. DFT starts from a learned potential's guess (PET-MAD or PET-OMat) where that lies near the starting structure, and from the starting structure too where the guess goes far. A few collinear magnetic orders are tried wherever a moment survives, and the relaxation keeps the starting symmetry unless such an order lowers it. All this is at 0 K, for perfectly ordered crystals, without zero-point energy, spin–orbit coupling, a Hubbard U or long-range dispersion forces.", "caveats": ["This is ideal sursassite. The mineral also holds some Ca, Mg and Fe."]}, "structure": {"cell": {"a": 8.646, "b": 5.751, "c": 9.639, "beta": 109.29}, "sites": [["Mn", "2e", 0.2488, 0.25, 0.3294], ["Mn", "2e", 0.3332, 0.25, 0.6882], ["Al", "2a", 0, 0, 0], ["Al", "2b", 0.5, 0, 0], ["Al", "2c", 0, 0, 0.5], ["H", "2e", 0.0577, 0.25, 0.7386], ["H", "2e", 0.2124, 0.25, 0.9722], ["H", "2e", 0.4472, 0.25, 0.1796], ["Si", "2e", 0.6554, 0.25, 0.4862], ["Si", "2e", 0.707, 0.25, 0.8048], ["Si", "2e", 0.8065, 0.25, 0.1944], ["O", "2e", 0.0593, 0.25, 0.6332], ["O", "2e", 0.0899, 0.25, 0.9233], ["O", "2e", 0.4103, 0.25, 0.0669], ["O", "2e", 0.4907, 0.25, 0.347], ["O", "2e", 0.5716, 0.25, 0.8931], ["O", "2e", 0.5875, 0.25, 0.6299], ["O", "2e", 0.9099, 0.25, 0.0794], ["O", "2e", 0.9513, 0.25, 0.3606], ["O", "4f", 0.1846, 0.5142, 0.1711], ["O", "4f", 0.2294, 0.5118, 0.5015], ["O", "4f", 0.3094, 0.5207, 0.8308]], "relaxed_in": "PBEsol", "starting_structure": "a measured one from the Crystallography Open Database", "before_relaxation": {"space_group": "P2_1/m", "cell": {"a": 8.709, "b": 5.794, "c": 9.779, "beta": 108.95}, "sites": [["Mn", "2e", 0.2283, 0.25, 0.3252], ["Mn", "2e", 0.33, 0.25, 0.6869], ["Al", "2a", 0, 0, 0], ["Al", "2b", 0.5, 0, 0], ["Al", "2c", 0, 0, 0.5], ["H", "2e", 0.06, 0.25, 0.731], ["H", "2e", 0.2068, 0.25, 0.966], ["H", "2e", 0.44, 0.25, 0.176], ["Si", "2e", 0.6545, 0.25, 0.4941], ["Si", "2e", 0.7065, 0.25, 0.8067], ["Si", "2e", 0.8072, 0.25, 0.1917], ["O", "2e", 0.0627, 0.25, 0.631], ["O", "2e", 0.0879, 0.25, 0.9272], ["O", "2e", 0.4152, 0.25, 0.0706], ["O", "2e", 0.4888, 0.25, 0.3565], ["O", "2e", 0.5714, 0.25, 0.8935], ["O", "2e", 0.5893, 0.25, 0.6366], ["O", "2e", 0.9141, 0.25, 0.0807], ["O", "2e", 0.9487, 0.25, 0.3515], ["O", "4f", 0.1858, 0.5177, 0.1668], ["O", "4f", 0.2399, 0.5132, 0.4995], ["O", "4f", 0.3093, 0.5246, 0.837]]}}, "values": {"volume_Å3_per_atom": 9.05, "density_g_per_cm3": 3.69, "formation_energy_eV_per_atom": -2.37, "band_gap_eV": 2.46, "least_direct_gap_eV": 2.46, "magnetic_order": "antiferromagnetic", "net_spin_moment_μB_per_formula_unit": 0.0, "largest_atomic_spin_moment_μB": 4.12}, "measured": ["The calculation began from the structure of COD 9013690 (Nagashima et al., American Mineralogist, 2009, doi:10.2138/am.2009.3223)."], "notes_on_the_results": {"notes": ["Relaxed Mn₂Al₃Si₃O₁₁(OH)₃: space group P2_1/m, 50 atoms in the primitive cell, 9.05 Å³ per atom, 3.69 g/cm³", "Neighbours: Mn1 has 6 O (5 at 2.04 to 2.29 and 1 at 2.69 Å) [MnO₆ octahedron, uneven bonds, angles 67 to 105°; 3 more O at 3.12 to 3.17 Å]. Mn2 has 7 O at 2.13 to 2.44 Å. Al1 and Al2 have 6 O at 1.85 to 1.98 Å [AlO₆ octahedron, angles 82 to 98°]. Al3 has 6 O (2 at 1.88, 2 at 1.92 and 2 at 1.98 Å) [AlO₆ octahedron, angles 82 to 98°]. H1, H2 and H3 have 1 O at 1.01 to 1.03 Å, and face 1 O at 1.53 to 1.71 Å (O–H···O 170 to 176°). Si1, Si2 and Si3 have 4 O at 1.60 to 1.68 Å [SiO₄ tetrahedron, angles 102 to 114°]. O1 has 1 H at 1.02 Å, 2 Al at 1.88 Å (Al–O–Al 100°) and 1 Mn at 2.25 Å. O2 and O3 have 1 H at 1.01 to 1.03 Å and 2 Al at 1.85 to 1.90 Å (Al–O–Al 99 to 102°). O4 has 1 H at 1.53 Å on another atom, 1 Si at 1.60 Å and 1 Mn at 2.04 Å (Si–O–Mn 132°). O5 has 1 Si at 1.66 Å, 2 Al at 1.98 Å and 1 Mn at 2.34 Å. O6 has 2 Si at 1.66 and 1.67 Å (125° apart) and 1 Mn at 2.44 Å. O7 has 1 Si at 1.64 Å and 2 Al at 1.91 Å. O8 has 1 Si at 1.68 Å, 2 Al at 1.92 Å and 1 Mn at 2.69 Å. O9 and O11 have 1 Si at 1.62 Å, 1 Al at 1.88 to 1.90 Å and 1 Mn at 2.09 to 2.13 Å. O10 has 1 Si at 1.68 Å, 1 Al at 1.98 Å (Si–O–Al 127°) and 2 Mn at 2.29 Å. The shortest Al–Al distance is 2.88 Å, Si–Si 2.95 Å, Al–Si 2.98 Å, Mn–Si 3.05 Å, Mn–Al 3.19 Å and Mn–Mn 3.29 Å.", "Formation energy: −2.370 eV per atom, from α-Mn (space group I-43m, taken as ferrimagnetic, unlike the real metal), fcc Al (space group Fm-3m), H₂ molecules, Si (space group Fd-3m) and O₂ molecules.", "Magnetism: antiferromagnetic, with no net moment. Spins are opposed in all of the Mn1–Mn2 pairs at 3.29 Å and in half at 4.66 Å. The moments within atomic spheres, whose radii are about 0.4 of each atom's shortest bond and so grow with it, are Mn1 ±4.00, Mn2 ±4.12, O4 ±0.04, O9 ±0.03, O11 ±0.03 μB.", "This is the lowest state found from 22 collinear starts. On the structure relaxed from parallel spins, rougher runs with fewer k-points give the states these energies in meV per Mn, by the share of Mn1–Mn2 pairs that are opposed: this order (all at 3.29 Å, half at 4.66 Å and all at 6.46 Å), −13.2; all at 3.29 Å, half at 4.66 Å and none at 6.46 Å, −13.2; all at 3.29 Å, none at 4.66 Å and all at 6.46 Å, −11.2; all at 3.29 Å, all at 4.66 Å and none at 6.46 Å, −10.8; parallel, 0. With the full k-points, and relaxed only where that promised a gain, this state lies 13.2 meV per Mn below parallel spins. Relaxing this order promised next to no gain, so its structure is the one to which the parallel start relaxed. The list leaves out further states, from −10.4 up.", "Band gap (PBEsol): 2.46 eV, direct. That is in the zone of the magnetic cell, which is twice as large as the crystal's primitive cell and folds its bands."]}, "run_times": {"this_calculation": ["The learned potential PET-OMat, first guess at the structure, which DFT may not use (50 atoms): 17 s on 4 vCPUs (AMD EPYC).", "PBEsol single point, 20 runs (spin-polarised): from 8 s (100 atoms, 8 k-points, light settings) to 85 s (100 atoms, 48 k-points) on 16 vCPUs, summing to 7.3 min.", "PBEsol single point, 8 runs (50 atoms, spin-polarised, light settings): from 22 s to 76 s (both of those: 18 k-points) on 4 vCPUs, summing to 6.6 min.", "PBEsol relaxation (50 atoms, 24 k-points, spin-polarised, 7 steps): 14 s on 16 vCPUs (AMD EPYC).", "PBEsol single point with band energies, 2 runs (100 atoms, 48 k-points, spin-polarised): 2.3 min (bands at 44 k-points) and 7.2 min (bands at 80 k-points) on 16 vCPUs.", "Together these used 5.0 vCPU-hours."]}}